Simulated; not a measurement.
{"material": "amorphous Zn₃₆Ga₃₃W₁₇In₁₄ oxide", "nominal_atomic_percent": {"Ga": 12.82, "In": 5.44, "O": 61.17, "W": 6.6, "Zn": 13.98}, "how_its_cells_were_made": "The learned potential PET-MAD-S 1.6 cooled 6 melts of about 100 atoms (starting temperature 2800 to 3600 K) at 62 to 79 K/ps, with its pressure corrected to DFT's, to 45% of their starting temperature, and then to 300 K in a few ps. VASP, in r²SCAN+rVV10 without spin, then relaxed each glass's atoms and volume at 0 K. Springs kept the hot anions from pairing. So fast a quench leaves more disorder than a real glass has, and the composition may really crystallise or unmix.", "cell": "Number 1 of 6. One cell's values scatter about the glass's.", "atoms_in_the_cell": {"Ga": 13, "In": 5, "O": 62, "W": 7, "Zn": 14}, "structure": {"method": "A learned potential's quench, last relaxed in r²SCAN+rVV10 by our DFT code.", "cubic_cell_side_angstrom": 11.044, "positions_angstrom": {"Ga": [[4.71, 10.26, 8.45], [9.18, 7.08, 5.66], [4.16, 8.43, 6.24], [5.76, 3.15, 3.08], [0.16, 7.62, 3.05], [2.16, 4.16, 6.6], [10.21, 0.2, 4.75], [2.77, 4.09, 3.58], [7.26, 5.27, 8.64], [6.64, 3.32, 6.1], [2.81, 1.42, 2.81], [6.56, 0.74, 9.87], [2.79, 9.71, 3.05]], "In": [[2.0, 5.83, 0.86], [4.1, 1.02, 5.79], [6.13, 6.21, 5.4], [4.1, 5.87, 8.95], [10.63, 2.5, 2.8]], "O": [[7.51, 7.61, 6.19], [6.04, 6.06, 9.74], [4.89, 0.97, 9.02], [4.26, 3.9, 9.65], [2.4, 5.13, 5.04], [8.44, 6.78, 8.68], [6.0, 1.65, 6.21], [8.43, 2.72, 6.18], [6.32, 4.83, 7.1], [7.19, 6.66, 3.55], [10.78, 9.03, 1.91], [0.31, 3.89, 6.71], [10.77, 7.23, 10.27], [7.82, 0.7, 8.56], [4.04, 9.75, 1.72], [5.94, 7.5, 1.11], [9.01, 5.26, 6.0], [0.51, 10.2, 5.43], [10.53, 7.28, 7.01], [8.73, 7.58, 1.33], [4.03, 2.72, 3.73], [0.57, 1.6, 0.84], [2.09, 3.79, 0.4], [9.24, 9.33, 8.88], [7.13, 2.34, 10.76], [1.68, 2.33, 9.2], [4.84, 10.1, 6.61], [4.9, 7.21, 7.42], [1.92, 8.15, 3.42], [7.16, 9.57, 2.83], [8.5, 10.91, 5.21], [10.73, 4.42, 10.62], [10.13, 4.23, 3.94], [6.28, 4.21, 4.52], [3.66, 9.6, 9.82], [2.33, 5.52, 7.83], [1.52, 11.02, 2.53], [9.23, 2.87, 1.37], [6.23, 10.73, 0.26], [2.57, 0.12, 7.3], [10.62, 1.97, 4.96], [9.95, 0.41, 2.85], [8.19, 5.03, 0.29], [1.58, 2.79, 3.08], [4.66, 7.55, 4.7], [2.33, 8.56, 6.44], [9.71, 10.84, 0.12], [6.44, 1.45, 2.95], [3.22, 5.49, 2.49], [8.39, 3.92, 8.95], [3.72, 1.44, 1.15], [2.88, 6.88, 10.42], [6.2, 9.34, 9.07], [3.48, 0.1, 4.08], [0.85, 8.73, 8.47], [5.49, 4.04, 1.51], [1.34, 10.13, 0.03], [9.87, 7.78, 4.2], [0.27, 6.19, 1.9], [10.97, 0.09, 7.9], [10.01, 2.19, 9.92], [3.29, 2.75, 6.72]], "W": [[9.97, 7.76, 8.77], [0.71, 2.88, 10.57], [7.28, 7.88, 2.28], [1.16, 10.13, 7.12], [8.63, 3.3, 10.72], [0.02, 10.62, 1.23], [9.91, 3.7, 5.64]], "Zn": [[3.12, 6.74, 3.96], [5.44, 8.98, 10.88], [1.46, 7.01, 7.13], [7.84, 0.27, 3.42], [6.76, 8.09, 7.86], [2.03, 8.54, 10.05], [5.4, 0.21, 1.89], [9.84, 6.06, 0.63], [9.55, 0.31, 9.25], [7.65, 0.68, 6.7], [4.14, 3.21, 0.37], [6.22, 5.47, 0.52], [3.68, 2.44, 8.61], [3.24, 10.86, 0.19]]}}, "density": {"method": "The volume that VASP's r²SCAN+rVV10 gave after the learned potential's quench.", "known_error": "It was 4% from the measured density (root mean square) in 45 oxide glasses and dense films.", "g_per_cm3": 5.76}, "thermal_conductivity": {"method": "Calculated by the harmonic theory of Allen and Feldman, in r²SCAN+rVV10 without spin, by our plane-wave PAW DFT code. That relaxed the cell's atoms again at its volume, to 0.003 eV/Å, and found its force constants by perturbation theory, at 500 eV and Γ. They were interpolated to 4×4×4 wavevectors, with the long-ranged forces of the Born charges. A mode's diffusivity sums its couplings to the others by the heat flux, and we gave that sum's delta function a Gaussian's standard deviation of 0.97 meV, which is four spacings of the lower half of the modes. The modes have Bose–Einstein statistics, and the structure is frozen at every temperature. Anharmonicity, the long free paths of sound waves, any electrons' heat and a film's interfaces are left out.", "known_error": "It usually reads low, and it failed its check on films. For about 55 bulk oxide glasses at room temperature, it gave a median 0.8 of the measured value, and 0.65 to 1.1 for eight in ten. About a quarter of those were measured as diffusivities, which we multiplied by our own heat capacities. For 19 oxide and nitride films the median was 0.8 too, but that range was 0.5 to 1.6, and it predicted the changes between one laboratory's films no better than assuming none. In–Zn and In–Ga–Zn oxides read 0.45 to 0.75, and no oxide of Hf or Zr could be checked. Other temperatures are nearly unchecked, and the cold values can be much lower still, as Si₃N₄'s was at 100 K.", "at_300_k_w_per_m_k": 0.614, "along_x_y_and_z_at_300_k_w_per_m_k": [0.59, 0.65, 0.603], "by_temperature_w_per_m_k": {"100 K": 0.382, "150 K": 0.479, "200 K": 0.541, "250 K": 0.584, "300 K": 0.614, "400 K": 0.653, "500 K": 0.676, "600 K": 0.689}}, "dielectric_response": {"method": "Perturbation theory in r²SCAN+rVV10 by our DFT code, on a shifted 2×2×2 mesh, with the ions' part from the harmonic modes at Γ. One soft mode can dominate that part in a cell.", "known_error": "These weren't themselves checked against measurements. In 356 oxide cells both constants were a median 2% above those of a method in VASP, whose static constant erred by about 25% against measured oxides. That one was 1.6 to 1.8 times too high for five of nine films with much La or Zr, and only 0.4 to 0.6 of the four highest measured constants, those of Nb₂O₅, SrTa₂O₆, LaLuO₃ and a bismuth borate.", "electronic_dielectric_constant": 3.77, "static_dielectric_constant": 13.9, "mean_born_charges_e": {"Ga": 2.94, "In": 3.35, "O": -1.97, "W": 5.16, "Zn": 2.2}}, "run_times": ["r²SCAN+rVV10 relaxation, perturbation theory with a field and Allen–Feldman sums in our DFT code (101 atoms): 659 s on 16 vCPUs (AMD EPYC)."]}